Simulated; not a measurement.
{"reaction": "[Cu(H₂O)₆]²⁺ + NH₃ ⇌ [Cu(NH₃)(H₂O)₄]²⁺ + 2 H₂O", "what": "Binding of NH₃, to give Cu(II) with 1 × ammonia, at a net charge of +2", "ligand": {"name": "ammonia", "as_a_neutral_molecule": "NH₃", "SMILES_without_its_movable_protons,_and_with_its_donors_numbered": "[NH3:1]"}, "about": "An equilibrium in water at 25 °C and infinite dilution, of the sort that decides what wet etches, cleans and polishes dissolve and keep in solution. A complex here has one central atom, and is given in its lowest form found, with whatever number of bound waters that has. Ions and ligands are crossed to fill series, so many of these species would really precipitate, polymerise or react further, or form too slowly to be seen, and none of that is considered.", "series": ["Binding of NH₃, to give M(II) with 1 × ammonia, at a net charge of +2", "Binding of L, with a charge of 0, to give Cu(II) with 1 × L, at a net charge of +2", "Binding of NH₃, to give Cu(II) with n × ammonia, at a net charge of +2"], "method": {"solvent": "There are two models of the water, both inside a continuum. The fuller one gives each solute 12 explicit outer waters, beyond any that are bound to its centre. The other has no outer waters. The continuum has no hydrogen bonds, and hydrates small or highly charged ions too weakly, so without outer waters a reaction that neutralises charge is often too favourable by many powers of ten.", "structures": "The learned potential OrbMol-v2, with a cheap continuum and corrections from DFT, searched the number of bound waters, the donors, the protons' places, the shape and the conformation. The lowest forms were then relaxed in B3LYP-D4 by PySCF, in C-PCM water with SMD's radii, with def2-SVP on H to F, def2-TZVP on heavier atoms (less the main groups' f functions), and diffuse functions on N, chalcogens and halogens. They were ranked by their free energy in ωB97M-V, the main method, less 8 kJ/mol for each bound water, which is our estimate of its gain from outer waters. The lowest was given outer waters, as were any close second and any likely form with one or two more bound waters, which may last only among outer ones. The lowest of those was then taken, by that method and the potential's vibrations, or by DFT's own where those were in doubt. It's used in every method. The model with no outer waters uses the form from which that cluster was begun, which needn't be its own lowest. Except under its clusters, a species is described below as it is with no outer waters.", "outer_waters": "The learned potential searched about 250 arrangements of the outer waters on that form, and B3LYP-D4 relaxed the whole of the likeliest cluster in which the solute keeps its protons and ligands. Its vibrations are from one-sided differences of DFT's forces, less the potential's estimate of their anharmonic error. A solute X has the chemical potential of X(H₂O)₁₂, less that of (H₂O)₁₂ at a twelfth of the liquid's concentration. One minimum so stands for the liquid's many arrangements. Bound waters may come off as it relaxes, which leaves more than 12 outer ones, and those further ones are subtracted at water's own chemical potential. The solute's conformation isn't searched again among the waters, so it may keep an inner hydrogen bond that they would really open. A free ligand, or an ion with only water's ligands, usually has the mean of two or three independent searches. Any CCSD(T) value with outer waters is ωB97M-V's, plus what CCSD(T) changes in the reaction without them, in which each proton is for this counted as H₃O⁺ less H₂O. There is none if a species has another form among the waters.", "free_energies": "All methods share the terms for nuclear motion: a rigid rotor with B3LYP-D4's unscaled harmonic vibrations, from differences of its forces, with Grimme's free-rotor entropy for modes under about 100 cm⁻¹. Small imaginary wavenumbers, which waters' nearly free turns often give, count as real. The terms include the spin's multiplicity and the symmetry number, which for a complex and its clusters is that of its donors on the nearest ideal polyhedron, halved if it's chiral and its ligand isn't. A linear complex has the whole molecule's, if that is larger. Other forms, conformers and orbital degeneracy aren't counted. Solutes are at 1 mol/L, and water is the pure liquid.", "energies": "Final energies are single points by PySCF, in the def2-TZVPD basis with density fitting, in SMD's continuum of water at 25 °C, with SMD18's radii for Br and I and at least 2 Å for each metal. Elements past Kr have def2's scalar-relativistic core potentials, and there is no other relativity, no spin–orbit coupling and no counterpoise correction. The second continuum is C-PCM, with 1.2 times the van der Waals radii (1.32 Å for H, and at least 2.4 Å for metals) and no surface tensions. The values in a vacuum are on the same structures. There most ions with two or more negative charges don't bind their last electrons, which only the basis holds in. Open shells are unrestricted. Several fillings of the centre's open shell were tried where its levels lie close.", "water": "With outer waters, a water molecule's chemical potential is the step from (H₂O)₁₂ to (H₂O)₁₃, by the means of about 16 searches of each. Without them, it's that of one molecule in the continuum, at 55.34 mol/L.", "properties": "Charges, spins and Wiberg's bond orders are of ωB97M-V's orbitals in SMD, in intrinsic atomic orbitals that are built on the free atoms' Hartree–Fock orbitals. The frontier levels are that calculation's too, where the lowest empty one is often a diffuse state, and the dipole is about the centre of mass.", "tests": "Of 464 species that were searched again with twice the starts, 13 came out over 14 kJ/mol lower with outer waters, which is 2.5 powers of ten in a constant, and 13 as much higher. The largest fall was 25 kJ/mol. Of 925 searches of outer waters on ions that had several, 1 ended over 25 kJ/mol above their middle one, or the lower of two. Such a stray is left out, but wouldn't be noticed in a complex with a ligand, which nearly always has only one. In 189 reactions with no outer waters, ωB97M-V/def2-QZVPPD was 2.9 kJ/mol from the main method on average (4.2% of their free energies' mean size). In 189 reactions with no outer waters, ωB97M-V by Psi4 was 0.9 kJ/mol from the main method on average (1.3% of their free energies' mean size).", "runs": "The runs below include those on rival forms, whose warnings needn't apply to the forms that are used."}, "results": [{"model": "with 12 outer waters", "equation": "[Cu(H₂O)₆]²⁺ + NH₃ ⇌ [Cu(NH₃)(H₂O)₄]²⁺ + 2 H₂O", "known_error": "Against 553 binding constants that were measured, or follow from measured constants, ωB97M-V's values with 12 outer waters were 2.5 powers of ten off on average (50% of their mean size), with a mean error of +1.8. The other methods' average misses were: PBE0-D3(BJ) 3.3, r²SCAN-D4 2.9, CCSD(T) 2.5 (on 131). Between like-charged cases that differ only in the ion or the ligand, the 2741 changes were off by 67% of their measured mean size, and 92% of the 1754 of a power of ten or more had the right sign. Within one oxidation state, the 2708 changes were off by 67% of their measured mean size, and 92% of the 1736 of a power of ten or more had the right sign. The check of ωB97M-V, whose marks were 2 powers of ten, 50% and 85%, was missed. For the 270 with a ligand that we class, like this one, as binding by one donor, the mean error was +0.3, with a standard deviation of 1.9. For the 78 with this case's charges, the mean error was +2.4, with a standard deviation of 1.8. For the 59 with this ion, the mean error was +2.8, with a standard deviation of 2.0. For the 23 with this ligand, the mean error was +1.3, with a standard deviation of 1.1.", "scatter": "Independent searches of one solute's outer waters scatter by about 6 kJ/mol, which here is a standard deviation of about 1.3 in the value.", "log₁₀ K of binding": {"ωB97M-V": 7.1, "PBE0-D3(BJ)": 8.5, "r²SCAN-D4": 7.3}, "agreement": "The 3 methods agree in sign, and span 1.4, or 20% of ωB97M-V's value. They share the structures and the model of the water, whose errors aren't in that spread."}, {"model": "with no outer waters", "equation": "[Cu(H₂O)₆]²⁺ + NH₃ ⇌ [Cu(NH₃)(H₂O)₄]²⁺ + 2 H₂O", "known_error": "Against 553 binding constants that were measured, or follow from measured constants, ωB97M-V's values with no outer waters were 9.3 powers of ten off on average (185% of their mean size), with a mean error of +9.3. The other methods' average misses were: PBE0-D3(BJ) 10.0, r²SCAN-D4 10.1, LC-ωPBE-D3(BJ) 10.4, CCSD(T) 9.1 (on 188). Between like-charged cases that differ only in the ion or the ligand, the 2741 changes were off by 121% of their measured mean size, and 93% of the 1754 of a power of ten or more had the right sign. Within one oxidation state, the 2708 changes were off by 120% of their measured mean size, and 93% of the 1736 of a power of ten or more had the right sign. The check of ωB97M-V, whose marks were 2 powers of ten, 50% and 85%, was missed. For the 270 with a ligand that we class, like this one, as binding by one donor, the mean error was +6.9, with a standard deviation of 5.1. For the 78 with this case's charges, the mean error was +4.3, with a standard deviation of 3.5. For the 59 with this ion, the mean error was +9.6, with a standard deviation of 5.4. For the 23 with this ligand, the mean error was +3.0, with a standard deviation of 1.5.", "log₁₀ K of binding": {"ωB97M-V": 7.4, "PBE0-D3(BJ)": 8.6, "r²SCAN-D4": 8.1, "LC-ωPBE-D3(BJ)": 9.8}, "agreement": "The 4 methods agree in sign, and span 2.4, or 32% of ωB97M-V's value. They share the structures and the model of the water, whose errors aren't in that spread.", "in_another_continuum": {"ωB97M-V in C-PCM": 5.9}}], "free_energy's_parts_kJ_per_mol": {"ωB97M-V energy in a vacuum": 37.4, "ωB97M-V SMD solvation": -63.1, "B3LYP-D4 nuclear motion, with spin and symmetry": -16.4, "total with no outer waters": -42.1, "ωB97M-V change to the model with outer waters": 1.6, "total with 12 outer waters": -40.5}, "species": [{"species": "[Cu(H₂O)₆]²⁺", "spin": "doublet", "spins_tried": ["doublet"], "ωB97M-V_⟨S²⟩": 0.751, "coordination_number": 6, "shape": "octahedral", "bonds_to_the_centre": [{"donor": "H₂O", "B3LYP-D4_lengths_Å": [2.022, 2.025, 2.027, 2.028, 2.302, 2.309], "ωB97M-V_bond_orders": [0.18, 0.18, 0.18, 0.18, 0.07, 0.07]}], "ωB97M-V_charges_e": {"Cu": 1.49, "H₂O, on average": 0.09}, "ωB97M-V_spin_on_the_centre": 0.81, "most_positive_proton": {"on": "O", "ωB97M-V_charge_e": 0.442, "B3LYP-D4_bond_length_Å": 0.973}, "ωB97M-V_levels_eV": {"highest filled": -11.1, "lowest empty": -1.126}, "ωB97M-V_dipole_D": 3.8, "ωB97M-V_SMD_solvation_energy_kJ_per_mol": -919.8, "B3LYP-D4_zero_point_energy_kJ_per_mol": 385.2, "B3LYP-D4_symmetric_stretch_of_the_bonds_to_the_centre_cm⁻¹": 373, "symmetry_number": 24, "searched": {"relaxations by the learned potential": 264, "constitutions ranked by DFT": 8, "forms that DFT began to relax": 6}, "other_forms": [{"form": "[Cu(H₂O)₅]²⁺", "spin": "doublet", "shape": "square pyramidal", "donors": {"H₂O": 5}, "free_energy_above_it_with_no_outer_waters_kJ_per_mol": {"ωB97M-V": 5.5, "PBE0-D3(BJ)": 2.9, "r²SCAN-D4": 5.8, "LC-ωPBE-D3(BJ)": -0.2}}, {"form": "[Cu(H₂O)₄]²⁺", "spin": "doublet", "shape": "square planar", "donors": {"H₂O": 4}, "free_energy_above_it_with_no_outer_waters_kJ_per_mol": {"ωB97M-V": 33.1, "PBE0-D3(BJ)": 29.0, "r²SCAN-D4": 35.6, "LC-ωPBE-D3(BJ)": 23.6}}], "its_clusters_with_outer_waters": [{"hydrogen_bonds_given_to_the_outer_waters": 12, "hydrogen_bonds_taken_from_them": 5, "ωB97M-V_charge_on_them_e": 0.58, "B3LYP-D4_bonds_to_the_centre_Å": {"H₂O": [2.018, 2.023, 2.03, 2.035, 2.403, 2.435]}, "ωB97M-V_chemical_potential_less_that_with_no_outer_waters_kJ_per_mol": -25.5}, {"hydrogen_bonds_given_to_the_outer_waters": 12, "hydrogen_bonds_taken_from_them": 4, "ωB97M-V_charge_on_them_e": 0.6, "B3LYP-D4_bonds_to_the_centre_Å": {"H₂O": [1.963, 1.994, 2.066, 2.082, 2.33, 2.508]}, "ωB97M-V_chemical_potential_less_that_with_no_outer_waters_kJ_per_mol": -27.8}, {"hydrogen_bonds_given_to_the_outer_waters": 12, "hydrogen_bonds_taken_from_them": 4, "ωB97M-V_charge_on_them_e": 0.62, "B3LYP-D4_bonds_to_the_centre_Å": {"H₂O": [2.004, 2.019, 2.022, 2.033, 2.425, 2.428]}, "ωB97M-V_chemical_potential_less_that_with_no_outer_waters_kJ_per_mol": -25.9}]}, {"species": "NH₃", "spin": "singlet", "most_positive_proton": {"on": "N", "ωB97M-V_charge_e": 0.304, "B3LYP-D4_bond_length_Å": 1.023}, "ωB97M-V_most_negative_donor's_charge_e": -0.91, "ωB97M-V_levels_eV": {"highest filled": -10.225, "lowest empty": 1.528}, "ωB97M-V_dipole_D": 2.06, "ωB97M-V_SMD_solvation_energy_kJ_per_mol": -13.8, "B3LYP-D4_zero_point_energy_kJ_per_mol": 88.7, "symmetry_number": 3, "searched": {"relaxations by the learned potential": 88, "constitutions ranked by DFT": 1, "forms that DFT began to relax": 1}, "its_clusters_with_outer_waters": [{"hydrogen_bonds_given_to_the_outer_waters": 0, "hydrogen_bonds_taken_from_them": 1, "ωB97M-V_charge_on_them_e": -0.11, "ωB97M-V_chemical_potential_less_that_with_no_outer_waters_kJ_per_mol": 13.4}, {"hydrogen_bonds_given_to_the_outer_waters": 0, "hydrogen_bonds_taken_from_them": 1, "ωB97M-V_charge_on_them_e": -0.12, "ωB97M-V_chemical_potential_less_that_with_no_outer_waters_kJ_per_mol": 7.4}, {"hydrogen_bonds_given_to_the_outer_waters": 1, "hydrogen_bonds_taken_from_them": 1, "ωB97M-V_charge_on_them_e": -0.1, "ωB97M-V_chemical_potential_less_that_with_no_outer_waters_kJ_per_mol": 12.0}]}, {"species": "[Cu(NH₃)(H₂O)₄]²⁺", "spin": "doublet", "spins_tried": ["doublet"], "ωB97M-V_⟨S²⟩": 0.752, "coordination_number": 5, "shape": "square pyramidal", "opposite_each_other": ["H₂O and H₂O", "H₂O and NH₃"], "bonds_to_the_centre": [{"donor": "NH₃", "B3LYP-D4_lengths_Å": [1.979], "ωB97M-V_bond_orders": [0.3]}, {"donor": "H₂O", "B3LYP-D4_lengths_Å": [2.011, 2.047, 2.053, 2.232], "ωB97M-V_bond_orders": [0.17, 0.17, 0.17, 0.08]}], "ωB97M-V_charges_e": {"Cu": 1.45, "NH₃": 0.19, "H₂O, on average": 0.09}, "ωB97M-V_spin_on_the_centre": 0.76, "most_positive_proton": {"on": "O", "ωB97M-V_charge_e": 0.444, "B3LYP-D4_bond_length_Å": 0.972}, "ωB97M-V_levels_eV": {"highest filled": -11.36, "lowest empty": -1.139}, "ωB97M-V_dipole_D": 4.75, "ωB97M-V_SMD_solvation_energy_kJ_per_mol": -935.1, "B3LYP-D4_zero_point_energy_kJ_per_mol": 361.2, "symmetry_number": 1, "searched": {"relaxations by the learned potential": 264, "constitutions ranked by DFT": 8, "forms that DFT began to relax": 6}, "other_forms": [{"form": "[Cu(NH₃)(H₂O)₅]²⁺", "spin": "doublet", "shape": "octahedral", "donors": {"NH₃": 1, "H₂O": 5}, "free_energy_above_it_with_no_outer_waters_kJ_per_mol": {"ωB97M-V": -3.8, "PBE0-D3(BJ)": -1.1, "r²SCAN-D4": -4.3, "LC-ωPBE-D3(BJ)": 2.0}}, {"form": "[Cu(NH₃)(H₂O)₃]²⁺", "spin": "doublet", "shape": "square planar", "donors": {"NH₃": 1, "H₂O": 3}, "free_energy_above_it_with_no_outer_waters_kJ_per_mol": {"ωB97M-V": 16.9, "PBE0-D3(BJ)": 15.3, "r²SCAN-D4": 19.3, "LC-ωPBE-D3(BJ)": 13.3}}], "B3LYP-D4_harmonic_wavenumbers_cm⁻¹": "34 58 70 73 85 106 121 147 156 182 209 219 234 271 349 368 379 457 464 474 500 524 641 662 675 704 726 1238 1574 1577 1579 1586 1590 1613 3441 3550 3557 3731 3733 3736 3757 3803 3806 3807 3832", "B3LYP-D4_atoms_Å": "Cu 0.000 0.000 0.000; N -1.218 1.128 -1.078; H -1.741 0.574 -1.763; H -1.903 1.606 -0.483; H -0.703 1.849 -1.592; O -1.441 -1.446 0.148; O 1.193 1.589 0.519; O 1.068 -1.065 1.330; O 1.185 -0.767 -1.729; H -1.888 -1.678 -0.685; H -1.146 -2.291 0.528; H 1.955 1.688 -0.078; H 0.759 2.460 0.529; H 1.948 -0.698 1.520; H 1.213 -1.999 1.101; H 2.074 -1.076 -1.490; H 1.326 -0.128 -2.446", "forms_compared_with_outer_waters": {"about": "Each is from its own search, and as DFT left it. Their free energies are by ωB97M-V and the learned potential's vibrations, and are unsure by about 10 kJ/mol. ", "forms": [{"form": "[Cu(NH₃)(H₂O)₄]²⁺", "spin": "doublet", "shape": "square pyramidal", "donors": {"NH₃": 1, "H₂O": 4}, "free_energy_kJ_per_mol": 0}, {"form": "[Cu(NH₃)(H₂O)₅]²⁺", "spin": "doublet", "shape": "octahedral", "donors": {"NH₃": 1, "H₂O": 5}, "free_energy_kJ_per_mol": 8}]}, "its_clusters_with_outer_waters": [{"hydrogen_bonds_given_to_the_outer_waters": 10, "hydrogen_bonds_taken_from_them": 1, "ωB97M-V_charge_on_them_e": 0.59, "B3LYP-D4_bonds_to_the_centre_Å": {"NH₃": [2.001], "H₂O": [2.017, 2.03, 2.032, 2.261]}, "ωB97M-V_chemical_potential_less_that_with_no_outer_waters_kJ_per_mol": -31.9}], "the_first_cluster's_B3LYP-D4_atoms_Å": "Cu 0.000 0.000 0.000; N -1.522 0.856 -0.977; H -2.246 0.176 -1.215; H -1.971 1.613 -0.448; H -1.185 1.262 -1.856; O -1.111 -1.675 0.296; O 0.876 1.798 0.344; O 1.415 -0.811 1.187; O 1.041 -0.532 -1.935; H -1.651 -1.957 -0.496; H -0.552 -2.447 0.556; H 1.825 1.840 0.059; H 0.451 2.575 -0.105; H 2.346 -0.672 0.868; H 1.307 -1.793 1.253; H 1.763 -1.202 -1.921; H 1.485 0.277 -2.284; O 0.759 -3.438 1.164; H 1.215 -4.018 0.535; H 0.637 -3.966 1.995; O 3.371 -1.963 -2.038; H 3.520 -2.916 -1.942; H 3.719 -1.543 -1.214; O -2.574 -2.247 -1.861; H -2.726 -3.186 -2.044; H -2.012 -1.916 -2.609; O -0.315 3.886 -0.920; H -1.214 3.873 -0.509; H 0.048 4.770 -0.753; O 3.918 -0.510 0.206; H 4.681 -0.585 0.799; H 3.888 0.434 -0.098; O -0.893 -1.214 -3.728; H -1.234 -0.383 -4.092; H -0.165 -0.943 -3.112; O 0.415 -4.873 3.448; H 0.869 -4.479 4.210; H -0.516 -4.922 3.719; O -2.728 3.407 0.248; H -2.786 3.615 1.195; H -3.541 3.770 -0.138; O 3.380 1.962 -0.678; H 3.088 1.921 -1.627; H 3.904 2.770 -0.577; O 2.340 1.620 -3.108; H 2.688 0.988 -3.780; H 1.484 2.003 -3.411; O -0.197 2.596 -3.351; H -0.551 3.120 -4.084; H -0.255 3.178 -2.557; O 3.528 -0.481 -4.434; H 3.022 -0.958 -5.109; H 3.512 -1.066 -3.643"}], "run_times": ["a search by a learned potential (OrbMol-v2, with a cheap continuum), with single points by B3LYP-D4 in C-PCM water in PySCF, 4 runs (3 to 20 atoms): 18 to 197 s each on 8 vCPUs (AMD EPYC, Intel Xeon).", "relaxation of the likeliest forms by B3LYP-D4 in C-PCM water, in PySCF, 2 runs (19 to 20 atoms): 511 to 597 s each on 8 vCPUs (AMD EPYC).", "a search by a learned potential (OrbMol-v2, with a cheap continuum), with single points and forces by B3LYP-D4 in C-PCM water in PySCF, 2 runs (19 to 20 atoms): 230 to 234 s each on 8 vCPUs (AMD EPYC).", "relaxation of the likeliest forms by B3LYP-D4 in C-PCM water, in PySCF, 2 runs (3 to 4 atoms): 17 to 23 s each on 4 vCPUs (AMD EPYC).", "vibrations by B3LYP-D4 in C-PCM water, in PySCF, 2 runs (3 to 4 atoms): 5 to 7 s each on 4 vCPUs (AMD EPYC).", "def2-TZVPD single points in PySCF, in four functionals in SMD water, and in ωB97M-V also in C-PCM and a vacuum, 10 runs (3 to 20 atoms): 11 to 470 s each on 4 vCPUs (AMD EPYC).", "vibrations by B3LYP-D4 in C-PCM water, in PySCF, 6 runs (13 to 20 atoms): 98 to 463 s each on 16 vCPUs (AMD EPYC, Intel Xeon).", "a search of outer waters by a learned potential (OrbMol-v2, with a cheap continuum), 8 runs (40 to 56 atoms): 514 to 1,164 s each on 32 vCPUs (AMD EPYC).", "relaxation with outer waters by B3LYP-D4 in C-PCM water, in PySCF, 8 runs (40 to 56 atoms): 252 to 1,263 s each on 16 vCPUs (AMD EPYC).", "vibrations with outer waters by B3LYP-D4 in C-PCM water, in PySCF, 15 runs (40 to 55 atoms): 763 to 2,006 s each on 32 vCPUs (AMD EPYC, Intel Xeon).", "def2-TZVPD single points in PySCF, in three functionals in SMD water, 5 runs (53 to 56 atoms): 1,244 to 1,498 s each on 16 vCPUs (AMD EPYC, Intel Xeon).", "def2-TZVPD single points in PySCF, in three functionals in SMD water, 3 runs (40 atoms): 663 to 699 s each on 8 vCPUs (AMD EPYC)."]}